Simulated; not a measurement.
{"formula": "C4H12Cl4S2Zr", "space_group": "Cc", "property": "refractive index and optical absorption", "method": {"name": "r²SCAN+rVV10 by independent particles, moved to HSE06's gap, without excitons, local fields, phonons or spin–orbit coupling", "program": "dft", "known_error": "In our tests on three crystals of molecules or rare-gas atoms the refractive index was 6 to 9% too high, partly because their relaxed cells are denser than the measured ones."}, "notes": ["The onsets rest on HSE06's gap, which is too narrow in such crystals, and leave out excitons, which lower a real edge and so take back much of that error, or reverse it. In our two tests, that gap lay 0.3 and 0.4 eV above the measured edge of absorption.", "The remaining notes are on the crystal's structure and ground state.", "In a crystal of molecules, the gap in r²SCAN+rVV10 was typically 35 to 45% narrower than by G₀W₀ in our tests."], "values": {"refractive_index_at_long_wavelengths": 1.74, "electronic_permittivity": 3.04, "refractive_index_at_589_nm": 1.78, "refractive_index_at_589_nm_by_polarisation": {"at 53° from a": 1.75, "along b": 1.78, "at 36° from c": 1.82}, "birefringence_at_long_wavelengths": 0.066, "birefringence_at_589_nm": 0.073, "abbe_number": 29, "onset_of_direct_absorption_at_1_per_μm_eV": 4.36, "onset_above_band_gap_eV": 0.03, "onset_of_direct_absorption_at_10_per_μm_eV": 4.58, "direct_absorption_at_589_nm_per_μm": 0, "efficiency_of_an_ideal_solar_cell_0.5_μm_thick_by_direct_absorption_percent": 0.0}, "structure": {"cell": {"a": 6.327, "b": 25.564, "c": 8.367, "beta": 107.01}, "sites": [["Zr", "4a", 0.003, 0.1075, 0.0025], ["C", "4a", 0.0061, 0.2522, 0.0778], ["C", "4a", 0.0046, 0.4405, 0.173], ["C", "4a", 0.2085, 0.2985, 0.705], ["C", "4a", 0.3411, 0.4128, 0.0447], ["H", "4a", 0.1416, 0.2388, 0.1831], ["H", "4a", 0.0901, 0.477, 0.2183], ["H", "4a", 0.1471, 0.2597, 0.7214], ["H", "4a", 0.0772, 0.3273, 0.6869], ["H", "4a", 0.0654, 0.26, -0.0294], ["H", "4a", 0.2237, 0.4128, 0.92], ["H", "4a", 0.3477, 0.3089, 0.8123], ["H", "4a", 0.4096, 0.056, 0.5421], ["H", "4a", 0.4782, 0.3867, 1.0483], ["H", "4a", 0.4328, 0.2124, 0.6112], ["H", "4a", 0.4026, 0.4521, 0.0808], ["H", "4a", 0.3968, 0.0703, 0.7477], ["S", "4a", 0.2009, 0.3883, 0.1888], ["S", "4a", 0.2942, 0.2972, 0.5179], ["Cl", "4a", 0.1191, 0.0253, 0.926], ["Cl", "4a", 0.2016, 0.1622, 0.8553], ["Cl", "4a", 0.1934, 0.425, 0.5832], ["Cl", "4a", 0.2363, 0.1264, 0.2797]], "relaxed_in": "r²SCAN+rVV10", "starting_structure": "a measured one from the Crystallography Open Database"}, "ground_state": {"method": "r²SCAN+rVV10", "program": "dft", "energy_above_hull_meV_per_atom": 10, "magnetic_order": "none"}, "notes_on_the_results": {"notes": ["Every transition is moved up by 0.89 eV, which makes the least direct gap 4.33 eV, as in HSE06. That is also its band gap.", "The transition across r²SCAN+rVV10's least direct gap, at Γ, is weak: its Kane energy 2|p|²/m is 0.01 eV, as a mean over polarisations. The first transition at that point whose mean Kane energy is 1 eV or more lies 1.49 eV higher.", "The polarisations' onsets lie close together: their spread, from where one reaches 1 per μm to where all do, is 0.03 eV.", "Up to 11 eV, the mean ε₂, smoothed by 0.1 eV, has peaks of 0.86 at 4.6 eV, 3.9 at 6.0 eV, 1.8 at 7.9 eV and 3.2 at 9.1 eV."]}, "run_times": {"this_property": ["HSE06 single point with band energies (46 atoms, 10 k-points, bands at 7 k-points): 58 s on 32 vCPUs (Intel Xeon).", "r²SCAN+rVV10 single point with independent-particle optics (46 atoms, 40 k-points, 228 bands, k·p interpolation between the k-points): 36 s on 16 vCPUs (AMD EPYC).", "r²SCAN+rVV10 single point with independent-particle optics (46 atoms, 40 k-points, 1 k-point for the optics, 82 empty bands): 46 s on 16 vCPUs (AMD EPYC).", "Together these used 53 vCPU-minutes."]}}